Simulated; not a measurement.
{"formula": "Ga5Sn", "space_group": "Immm", "property": "Bader charges", "method": {"name": "r²SCAN, with Bader's analysis of the density", "program": "our DFT code", "known_error": "In our tests on over 100 crystals, our DFT code's and VASP's mean charges of an element differed by 0.01 e in the median, and by about 0.3 e at most, in perchlorates, where our DFT code's match a calculation with all the electrons."}, "notes": ["A Bader charge is not an oxidation state: in a salt it's usually smaller, and in an alloy it also counts how the atoms share the space.", "Our own script averages the atoms' charges, and gives any maximum of the density on a bond between two like atoms of a non-metal or metalloid to those atoms.", "Electrons between the atoms, as in an electride, count as an atom's unless the density has a maximum there.", "The values leave out spin–orbit coupling.", "The remaining notes are on the crystal's structure and ground state.", "r²SCAN puts grey tin, the reference for Sn, about 0.1 eV per atom too far below white tin, the metal (against the real difference in Mehl et al., arXiv:2010.07168). So a metal's formation energy can be about 0.1 eV too high for each Sn atom, as our fit to measured intermetallics also finds, with a wide scatter. That changes its energy above the hull only where elemental Sn is a competing phase."], "caution": "The crystal's structure or ground state is in some doubt; see the notes after the results.", "structure": {"cell": {"a": 4.625, "b": 5.538, "c": 9.405}, "sites": [["Ga", "2a", 0, 0, 0], ["Ga", "4i", 0, 0, 0.3039], ["Ga", "4j", 0.5, 0, 0.1536], ["Sn", "2d", 0.5, 0, 0.5]], "relaxed_in": "r²SCAN", "starting_structure": "a calculated one from the Alexandria database"}, "values": {"mean_charges_e": {"Ga": -0.03, "Sn": 0.14}, "mean_basin_volumes_Å3": {"Ga": 19.1, "Sn": 24.8}}, "ground_state": {"method": "r²SCAN", "program": "our DFT code", "energy_above_hull_meV_per_atom": 139, "magnetic_order": "none"}, "notes_on_the_results": {"notes": ["The remaining notes are on the crystal's structure and ground state.", "The crystal's relaxation began in space group C2/m with 6 atoms in the primitive cell, and ended within 0.03 Å of the higher symmetry of space group Immm.", "Started from a learned potential's guess instead, DFT relaxes the crystal into another form, with space group C2/m and 20.32 Å³ per atom, which is 11 meV per atom lower, and which the energy above the hull doesn't count."]}, "run_times": {"this_property": ["Our DFT code, r²SCAN single point with Bader charges (6 atoms, 800 k-points): 16 s on 4 vCPUs (AMD EPYC)."]}}